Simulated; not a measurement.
{"formula": "NiPt3B2", "space_group": "Pm", "property": "plasma frequency and Fermi velocity", "method": {"name": "r²SCAN", "program": "The DFT code and BoltzTraP2 26.3.1", "known_error": "In our tests on 28 metals, its plasma frequencies missed the measured ones by 13% in the median and were mostly too high, most of all in the magnets Fe and FeSn, at 1.7 and 2.6 times the measured."}, "notes": ["BoltzTraP2 interpolated the bands from 736 irreducible k-points. The sums over the Fermi surface are at 300 K, without spin–orbit coupling. The plasma frequency is Drude's, unscreened. All electrons are taken to have one mean free path λ, which isn't calculated. Correlations that make electrons heavier are left out."], "values": {"plasma_frequency_eV": 5.25, "rms_fermi_velocity_1e5_m_per_s": 7.09, "resistivity_times_mean_free_path_1e-16_ohm_m2": 12.9, "lowest_plasma_frequency_eV": 4.42, "highest_plasma_frequency_eV": 6.28, "resistivity_times_mean_free_path_along_best_axis_1e-16_ohm_m2": 9.0, "resistivity_times_mean_free_path_along_worst_axis_1e-16_ohm_m2": 18.5}, "structure": {"cell": {"a": 4.141, "b": 3.221, "c": 5.497, "beta": 91.38}, "sites": [["Ni", "1a", 0, 0, 0], ["Pt", "1a", 0.4896, 0, 0.3173], ["Pt", "1b", -0.0043, 0.5, 0.5258], ["Pt", "1b", 0.512, 0.5, 0.8673], ["B", "1a", 0.721, 0, 0.6734], ["B", "1b", 0.2048, 0.5, 0.1744]], "relaxed_in": "r²SCAN", "starting_structure": "a calculated one from the Open Quantum Materials Database"}, "ground_state": {"method": "r²SCAN", "program": "dft", "energy_above_hull_meV_per_atom": 46, "magnetic_order": "none"}, "notes_on_the_results": {"notes": ["The plasma frequency is 6.28 eV at 3° from c, 4.86 at 3° from the normal to the bc plane and 4.42 along b, with a root mean square of 5.25. On their own k-mesh, these sums have 0.26 states per eV and atom at the Fermi level.", "The resistivity times λ is 9.00 × 10⁻¹⁶ Ω m² at 2° from c, 14.7 at 2° from the normal to the bc plane and 18.5 along b, with a harmonic mean of 12.9.", "The remaining notes are on the crystal's structure and ground state.", "Another structure of this formula, one from Alexandria in space group C2/m, lies 35 meV per atom below the crystal."]}, "run_times": {"this_property": ["r²SCAN single point with band energies, 2 runs (6 atoms, 600 k-points): 29 s (bands at 268 k-points) and 53 s (bands at 320 k-points) on 4 vCPUs (Intel Xeon).", "r²SCAN single point with band energies (6 atoms, 600 k-points, bands at 736 k-points): 11 s on 16 vCPUs (AMD EPYC).", "BoltzTraP2, band interpolation and Boltzmann transport, 2 runs (6 atoms, 4 bands): 11 s (268 irreducible k-points) and 11 s (736 irreducible k-points) on 4 vCPUs (Intel Xeon).", "Together these used 9.9 vCPU-minutes."]}}